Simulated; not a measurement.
{"series": "On oxides, a metal atom takes 2 OiPr", "what_changes": "the surface", "about": "These values are gathered from the members' own records, and the series may have further members that aren't given here. A pair of members is compared in the methods that have both. The methods disagree on it if two put it in opposite orders, each by more than any stated margin, and it's otherwise too close to tell if one is within that margin. Signs are counted likewise. A percentage is null where the mean size is within the margin. Agreement between methods doesn't show that they're right.", "quantities": [{"quantity": "the energy to take up the last ligand from its acid, in eV", "methods_and_checks": ["A model of a step in thermal atomic layer etching. Materials and reagents are varied systematically, so this pair needn't be a known or workable etch. Each value is the energy of its equation's right side less the left, so a large positive one is a very unfavourable step. What isn't in square brackets is a gas. Each gas is the one written molecule, though some would condense or form dimers, as those of Al and Ga do strongly. Plane-wave PAW DFT, with no zero-point terms. Learned potentials proposed the structures, r²SCAN+rVV10 converged them, and any other method is a single point on those. RPBE has no dispersion term, so can put a state that dispersion binds, as it does a large adsorbed molecule, far too high. This sort missed our check against whether acetylacetone etches oxide powders continuously, a little or not at all, which tests only an order. Over 9 cases, the energy of an atom's whole removal from one flat face in r²SCAN+rVV10 put 7 of 20 like pairs (35%) in the measured order, where the mark was 75% and chance gives 50%. So these energies alone don't tell which oxides an acid etches. No other acid was tested. Split afterwards, 4 of 6 pairs of one valence were right, but only 3 of the other 14. The likely reason is that these energies lack the entropy of the gas that is used up, and so favour a metal that takes more ligands. With two or more ligands on the atom, one search alone can miss a far lower form. "], "members": [{"member": "amorphous SiO₂ with 1.4 free OH per nm²", "note": "[Si with 1 OiPr, 1 H] + iPrOH → [Si with 2 OiPr, 2 H]. With 2 OiPr, 1 of the surface's own O has changed site. That state's energy includes this, on which the methods can differ much. OiPr is isopropoxide. By a learned potential, the surface with 1 OiPr on its Si atom and 1 H on its O atoms is metastable by about 0.5 eV. The reacting Si is in a strained three-membered ring, so it's probably more reactive than most of a silica surface. The whole face can rebuild to a lower form. Its own record lists a doubt.", "r²SCAN+rVV10": -1.09, "HSE06-D3(BJ)": -1.05, "rev-vdW-DF2": -1.0, "RPBE": -0.32, "ωB97M-V": -1.09}, {"member": "bare MgO(100)", "note": "[Mg with 1 OiPr, 1 H] + iPrOH → [Mg with 2 OiPr, 2 H]. OiPr is isopropoxide. By DFT, the surface with 1 OiPr on its Mg atom and 1 H on its O atoms is metastable by about 1.1 eV.", "r²SCAN+rVV10": -1.74, "HSE06-D3(BJ)": -1.85, "rev-vdW-DF2": -1.51, "RPBE": -0.58, "ωB97M-V": -1.65}, {"member": "bare bixbyite In₂O₃(111)", "note": "[In with 1 OiPr, 1 H] + iPrOH → [In with 2 OiPr, 2 H]. With 1 OiPr, 1 of the surface's own O has changed site. That state's energy includes this, on which the methods can differ much. With 2 OiPr, 2 of the surface's own O have changed site. That state's energy includes this, on which the methods can differ much. OiPr is isopropoxide. By a learned potential, the surface with 2 OiPr on its In atom and 2 H on its O atoms is metastable by about 0.4 eV.", "r²SCAN+rVV10": -0.99, "HSE06-D3(BJ)": -0.88, "rev-vdW-DF2": -0.79, "RPBE": 0.25, "ωB97M-V": -1.01}, {"member": "bare monoclinic HfO₂(-111)", "note": "[Hf with 1 OiPr, 1 H] + iPrOH → [Hf with 2 OiPr, 2 H]. With 1 OiPr, a ligand is mainly bonded to a neighbouring Hf atom. With 2 OiPr, 1 of the surface's own O has changed site. That state's energy includes this, on which the methods can differ much. With 2 OiPr, a ligand is mainly bonded to a neighbouring Hf atom. OiPr is isopropoxide.", "r²SCAN+rVV10": -1.77, "HSE06-D3(BJ)": -1.75, "rev-vdW-DF2": -1.48, "RPBE": -0.25, "ωB97M-V": -1.9}, {"member": "bare monoclinic ZrO₂(-111)", "note": "[Zr with 1 OiPr, 1 H] + iPrOH → [Zr with 2 OiPr, 2 H]. With 1 OiPr, a ligand is mainly bonded to a neighbouring Zr atom. With 2 OiPr, 1 of the surface's own O has changed site. That state's energy includes this, on which the methods can differ much. With 2 OiPr, a ligand is mainly bonded to a neighbouring Zr atom. OiPr is isopropoxide.", "r²SCAN+rVV10": -1.67, "HSE06-D3(BJ)": -1.65, "rev-vdW-DF2": -1.41, "RPBE": -0.09, "ωB97M-V": -1.79}, {"member": "bare rutile SnO₂(110)", "note": "[Sn with 1 OiPr, 1 H] + iPrOH → [Sn with 2 OiPr, 2 H]. OiPr is isopropoxide. By a learned potential, the surface with 2 OiPr on its Sn atom and 2 H on its O atoms is metastable by about 1.8 eV. Its own record lists a doubt.", "r²SCAN+rVV10": -0.25, "HSE06-D3(BJ)": 0.0, "rev-vdW-DF2": -0.32, "RPBE": 0.49, "ωB97M-V": -0.21}, {"member": "bare rutile TiO₂(110)", "note": "[Ti with 1 OiPr, 1 H] + iPrOH → [Ti with 2 OiPr, 2 H]. OiPr is isopropoxide. By a learned potential, the surface with 2 OiPr on its Ti atom and 2 H on its O atoms is metastable by about 1.3 eV. Its own record lists a doubt.", "r²SCAN+rVV10": -0.1, "HSE06-D3(BJ)": -0.04, "rev-vdW-DF2": 0.0, "RPBE": 1.09, "ωB97M-V": -0.05}, {"member": "bare wurtzite ZnO(10-10)", "note": "[Zn with 1 OiPr, 1 H] + iPrOH → [Zn with 2 OiPr, 2 H]. With 2 OiPr, 1 of the surface's own O has changed site. That state's energy includes this, on which the methods can differ much. OiPr is isopropoxide.", "r²SCAN+rVV10": -1.69, "HSE06-D3(BJ)": -1.6, "rev-vdW-DF2": -1.41, "RPBE": -0.13, "ωB97M-V": -1.71}, {"member": "bare α-Al₂O₃(0001)", "note": "[Al with 1 OiPr, 1 H] + iPrOH → [Al with 2 OiPr, 2 H]. With 2 OiPr, the Al atom has moved 3.0 Å from its site. OiPr is isopropoxide.", "r²SCAN+rVV10": -2.78, "HSE06-D3(BJ)": -2.73, "rev-vdW-DF2": -2.55, "RPBE": -1.43, "ωB97M-V": -2.78}, {"member": "bare β-Ga₂O₃(010)", "note": "[Ga with 1 OiPr, 1 H] + iPrOH → [Ga with 2 OiPr, 2 H]. With 1 OiPr, 1 of the surface's own O has changed site. That state's energy includes this, on which the methods can differ much. With 2 OiPr, 1 of the surface's own O has changed site. That state's energy includes this, on which the methods can differ much. OiPr is isopropoxide. The whole face can rebuild to a lower form.", "r²SCAN+rVV10": -2.55, "HSE06-D3(BJ)": -2.4, "rev-vdW-DF2": -2.07, "RPBE": -0.45, "ωB97M-V": -2.65}], "agreement": {"margin": 0.03, "all methods but RPBE": {"on_each_member's_sign": {"agree": 8, "disagree": 0, "too_close_to_tell": 2}, "on_each_pair's_order": {"agree": 40, "disagree": 4, "too_close_to_tell": 1}}, "all methods": {"on_each_member's_sign": {"agree": 7, "disagree": 3}, "on_each_pair's_order": {"agree": 36, "disagree": 9}}, "HSE06-D3(BJ) against r²SCAN+rVV10": {"on_each_member's_sign": {"agree": 9, "disagree": 0, "too_close_to_tell": 1}, "on_each_pair's_order": {"agree": 42, "disagree": 1, "too_close_to_tell": 2}, "mean_difference": 0.068, "mean_absolute_difference_as_percent_of_the_mean_size": 6.2, "mean_absolute_difference_in_changes_between_members_as_percent_of_their_mean_size": 10.3}, "rev-vdW-DF2 against r²SCAN+rVV10": {"on_each_member's_sign": {"agree": 9, "disagree": 0, "too_close_to_tell": 1}, "on_each_pair's_order": {"agree": 43, "disagree": 0, "too_close_to_tell": 2}, "mean_difference": 0.209, "mean_absolute_difference_as_percent_of_the_mean_size": 15.2, "mean_absolute_difference_in_changes_between_members_as_percent_of_their_mean_size": 16.1}, "ωB97M-V against r²SCAN+rVV10": {"on_each_member's_sign": {"agree": 10, "disagree": 0}, "on_each_pair's_order": {"agree": 41, "disagree": 2, "too_close_to_tell": 2}, "mean_difference": -0.021, "mean_absolute_difference_as_percent_of_the_mean_size": 3.9, "mean_absolute_difference_in_changes_between_members_as_percent_of_their_mean_size": 8.6}, "RPBE against r²SCAN+rVV10": {"on_each_member's_sign": {"agree": 7, "disagree": 3}, "on_each_pair's_order": {"agree": 39, "disagree": 4, "too_close_to_tell": 2}, "mean_difference": 1.32, "mean_absolute_difference_as_percent_of_the_mean_size": 90.3, "mean_absolute_difference_in_changes_between_members_as_percent_of_their_mean_size": 45.6}}}, {"quantity": "the energy for the atom to leave with its ligands, in eV", "methods_and_checks": ["A model of a step in thermal atomic layer etching. Materials and reagents are varied systematically, so this pair needn't be a known or workable etch. Each value is the energy of its equation's right side less the left, so a large positive one is a very unfavourable step. What isn't in square brackets is a gas. Each gas is the one written molecule, though some would condense or form dimers, as those of Al and Ga do strongly. Plane-wave PAW DFT, with no zero-point terms. Learned potentials proposed the structures, r²SCAN+rVV10 converged them, and any other method is a single point on those. RPBE has no dispersion term, so can put a state that dispersion binds, as it does a large adsorbed molecule, far too high. This sort missed our check against whether acetylacetone etches oxide powders continuously, a little or not at all, which tests only an order. Over 9 cases, the energy of an atom's whole removal from one flat face in r²SCAN+rVV10 put 7 of 20 like pairs (35%) in the measured order, where the mark was 75% and chance gives 50%. So these energies alone don't tell which oxides an acid etches. No other acid was tested. Split afterwards, 4 of 6 pairs of one valence were right, but only 3 of the other 14. The likely reason is that these energies lack the entropy of the gas that is used up, and so favour a metal that takes more ligands. With two or more ligands on the atom, one search alone can miss a far lower form. "], "members": [{"member": "bare MgO(100)", "note": "[Mg with 2 OiPr, 2 H] → [vacancy, 2 H] + Mg(OiPr)₂. By a learned potential, the surface with 2 OiPr on its Mg atom and 2 H on its O atoms is metastable by about 0.5 eV.", "r²SCAN+rVV10": 4.22, "HSE06-D3(BJ)": 4.65, "rev-vdW-DF2": 3.74, "RPBE": 2.22, "ωB97M-V": 4.11}, {"member": "bare wurtzite ZnO(10-10)", "note": "[Zn with 2 OiPr, 2 H] → [vacancy, 2 H] + Zn(OiPr)₂. With 2 OiPr, 1 of the surface's own O has changed site. That state's energy includes this, on which the methods can differ much.", "r²SCAN+rVV10": 3.98, "HSE06-D3(BJ)": 3.9, "rev-vdW-DF2": 3.28, "RPBE": 1.22, "ωB97M-V": 4.03}], "agreement": {"margin": 0.03, "all methods but RPBE": {"on_each_member's_sign": {"agree": 2, "disagree": 0}, "on_each_pair's_order": {"agree": 1, "disagree": 0}}, "all methods": {"on_each_member's_sign": {"agree": 2, "disagree": 0}, "on_each_pair's_order": {"agree": 1, "disagree": 0}}, "HSE06-D3(BJ) against r²SCAN+rVV10": {"on_each_member's_sign": {"agree": 2, "disagree": 0}, "on_each_pair's_order": {"agree": 1, "disagree": 0}, "mean_difference": 0.175, "mean_absolute_difference_as_percent_of_the_mean_size": 6.2, "mean_absolute_difference_in_changes_between_members_as_percent_of_their_mean_size": 212.5}, "rev-vdW-DF2 against r²SCAN+rVV10": {"on_each_member's_sign": {"agree": 2, "disagree": 0}, "on_each_pair's_order": {"agree": 1, "disagree": 0}, "mean_difference": -0.59, "mean_absolute_difference_as_percent_of_the_mean_size": 14.4, "mean_absolute_difference_in_changes_between_members_as_percent_of_their_mean_size": 91.7}, "ωB97M-V against r²SCAN+rVV10": {"on_each_member's_sign": {"agree": 2, "disagree": 0}, "on_each_pair's_order": {"agree": 1, "disagree": 0}, "mean_difference": -0.03, "mean_absolute_difference_as_percent_of_the_mean_size": 2.0, "mean_absolute_difference_in_changes_between_members_as_percent_of_their_mean_size": 66.7}, "RPBE against r²SCAN+rVV10": {"on_each_member's_sign": {"agree": 2, "disagree": 0}, "on_each_pair's_order": {"agree": 1, "disagree": 0}, "mean_difference": -2.38, "mean_absolute_difference_as_percent_of_the_mean_size": 58.0, "mean_absolute_difference_in_changes_between_members_as_percent_of_their_mean_size": 316.7}}}, {"quantity": "the energy of the whole removal from this site, in eV", "methods_and_checks": ["A model of a step in thermal atomic layer etching. Materials and reagents are varied systematically, so this pair needn't be a known or workable etch. Each value is the energy of its equation's right side less the left, so a large positive one is a very unfavourable step. What isn't in square brackets is a gas. Each gas is the one written molecule, though some would condense or form dimers, as those of Al and Ga do strongly. Plane-wave PAW DFT, with no zero-point terms. Learned potentials proposed the structures, r²SCAN+rVV10 converged them, and any other method is a single point on those. RPBE has no dispersion term, so can put a state that dispersion binds, as it does a large adsorbed molecule, far too high. This sort missed our check against whether acetylacetone etches oxide powders continuously, a little or not at all, which tests only an order. Over 9 cases, the energy of an atom's whole removal from one flat face in r²SCAN+rVV10 put 7 of 20 like pairs (35%) in the measured order, where the mark was 75% and chance gives 50%. So these energies alone don't tell which oxides an acid etches. No other acid was tested. Split afterwards, 4 of 6 pairs of one valence were right, but only 3 of the other 14. The likely reason is that these energies lack the entropy of the gas that is used up, and so favour a metal that takes more ligands. With two or more ligands on the atom, one search alone can miss a far lower form. "], "members": [{"member": "bare MgO(100)", "note": "[surface] + 2 iPrOH → [vacancy, 2 H] + Mg(OiPr)₂.", "r²SCAN+rVV10": 2.81, "HSE06-D3(BJ)": 3.07, "rev-vdW-DF2": 2.64, "RPBE": 2.59, "ωB97M-V": 2.82}, {"member": "bare wurtzite ZnO(10-10)", "note": "[surface] + 2 iPrOH → [vacancy, 2 H] + Zn(OiPr)₂.", "r²SCAN+rVV10": 0.8, "HSE06-D3(BJ)": 0.9, "rev-vdW-DF2": 0.57, "RPBE": 0.45, "ωB97M-V": 0.8}], "agreement": {"margin": 0.03, "all methods but RPBE": {"on_each_member's_sign": {"agree": 2, "disagree": 0}, "on_each_pair's_order": {"agree": 1, "disagree": 0}}, "all methods": {"on_each_member's_sign": {"agree": 2, "disagree": 0}, "on_each_pair's_order": {"agree": 1, "disagree": 0}}, "HSE06-D3(BJ) against r²SCAN+rVV10": {"on_each_member's_sign": {"agree": 2, "disagree": 0}, "on_each_pair's_order": {"agree": 1, "disagree": 0}, "mean_difference": 0.18, "mean_absolute_difference_as_percent_of_the_mean_size": 10.0, "mean_absolute_difference_in_changes_between_members_as_percent_of_their_mean_size": 8.0}, "rev-vdW-DF2 against r²SCAN+rVV10": {"on_each_member's_sign": {"agree": 2, "disagree": 0}, "on_each_pair's_order": {"agree": 1, "disagree": 0}, "mean_difference": -0.2, "mean_absolute_difference_as_percent_of_the_mean_size": 11.1, "mean_absolute_difference_in_changes_between_members_as_percent_of_their_mean_size": 3.0}, "ωB97M-V against r²SCAN+rVV10": {"on_each_member's_sign": {"agree": 2, "disagree": 0}, "on_each_pair's_order": {"agree": 1, "disagree": 0}, "mean_difference": 0.005, "mean_absolute_difference_as_percent_of_the_mean_size": 0.3, "mean_absolute_difference_in_changes_between_members_as_percent_of_their_mean_size": 0.5}, "RPBE against r²SCAN+rVV10": {"on_each_member's_sign": {"agree": 2, "disagree": 0}, "on_each_pair's_order": {"agree": 1, "disagree": 0}, "mean_difference": -0.285, "mean_absolute_difference_as_percent_of_the_mean_size": 15.8, "mean_absolute_difference_in_changes_between_members_as_percent_of_their_mean_size": 6.5}}}, {"quantity": "the energy of the whole removal from the bulk crystal, in eV", "methods_and_checks": ["A model of a step in thermal atomic layer etching. Materials and reagents are varied systematically, so this pair needn't be a known or workable etch. Each value is the energy of its equation's right side less the left, so a large positive one is a very unfavourable step. What isn't in square brackets is a gas. Each gas is the one written molecule, though some would condense or form dimers, as those of Al and Ga do strongly. Plane-wave PAW DFT, with no zero-point terms. Learned potentials proposed the structures, r²SCAN+rVV10 converged them, and any other method is a single point on those. RPBE has no dispersion term, so can put a state that dispersion binds, as it does a large adsorbed molecule, far too high. This sort missed our check against whether acetylacetone etches oxide powders continuously, a little or not at all, which tests only an order. Over 9 cases, the energy of an atom's whole removal from one flat face in r²SCAN+rVV10 put 7 of 20 like pairs (35%) in the measured order, where the mark was 75% and chance gives 50%. So these energies alone don't tell which oxides an acid etches. No other acid was tested. Split afterwards, 4 of 6 pairs of one valence were right, but only 3 of the other 14. The likely reason is that these energies lack the entropy of the gas that is used up, and so favour a metal that takes more ligands. With two or more ligands on the atom, one search alone can miss a far lower form. "], "members": [{"member": "bare MgO(100)", "note": "[Mg's share of the crystal] + 2 iPrOH → Mg(OiPr)₂ + H₂O. It doesn't depend on the face.", "r²SCAN+rVV10": 3.26, "HSE06-D3(BJ)": 3.43, "rev-vdW-DF2": 2.9, "RPBE": 2.37, "ωB97M-V": 3.2}, {"member": "bare wurtzite ZnO(10-10)", "note": "[Zn's share of the crystal] + 2 iPrOH → Zn(OiPr)₂ + H₂O. It doesn't depend on the face.", "r²SCAN+rVV10": 2.04, "HSE06-D3(BJ)": 2.06, "rev-vdW-DF2": 1.67, "RPBE": 1.2, "ωB97M-V": 2.06}], "agreement": {"margin": 0.03, "all methods but RPBE": {"on_each_member's_sign": {"agree": 2, "disagree": 0}, "on_each_pair's_order": {"agree": 1, "disagree": 0}}, "all methods": {"on_each_member's_sign": {"agree": 2, "disagree": 0}, "on_each_pair's_order": {"agree": 1, "disagree": 0}}, "HSE06-D3(BJ) against r²SCAN+rVV10": {"on_each_member's_sign": {"agree": 2, "disagree": 0}, "on_each_pair's_order": {"agree": 1, "disagree": 0}, "mean_difference": 0.095, "mean_absolute_difference_as_percent_of_the_mean_size": 3.6, "mean_absolute_difference_in_changes_between_members_as_percent_of_their_mean_size": 12.3}, "rev-vdW-DF2 against r²SCAN+rVV10": {"on_each_member's_sign": {"agree": 2, "disagree": 0}, "on_each_pair's_order": {"agree": 1, "disagree": 0}, "mean_difference": -0.365, "mean_absolute_difference_as_percent_of_the_mean_size": 13.8, "mean_absolute_difference_in_changes_between_members_as_percent_of_their_mean_size": 0.8}, "ωB97M-V against r²SCAN+rVV10": {"on_each_member's_sign": {"agree": 2, "disagree": 0}, "on_each_pair's_order": {"agree": 1, "disagree": 0}, "mean_difference": -0.02, "mean_absolute_difference_as_percent_of_the_mean_size": 1.5, "mean_absolute_difference_in_changes_between_members_as_percent_of_their_mean_size": 6.6}, "RPBE against r²SCAN+rVV10": {"on_each_member's_sign": {"agree": 2, "disagree": 0}, "on_each_pair's_order": {"agree": 1, "disagree": 0}, "mean_difference": -0.865, "mean_absolute_difference_as_percent_of_the_mean_size": 32.6, "mean_absolute_difference_in_changes_between_members_as_percent_of_their_mean_size": 4.1}}}]}